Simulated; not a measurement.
{"property": "segregation of a dopant, solute or vacancy to a planar fault", "host": "Rh", "host_structure": "fcc", "fault": "intrinsic stacking fault on (1 1 1)", "guest": "Mn on a site of Rh", "series": ["Guests on sites of Rh at the intrinsic stacking fault on (1 1 1) in fcc Rh"], "definition": "A segregation energy is that of the cell with the guest at a site, less that with it at the reference, 12.1 Å from the fault's middle. A negative one means that the fault binds the guest.", "method": "r²SCAN, with plane waves and PAW, in a fixed periodic cell of 132 sites, in which the faults lie 24 Å apart and the guest 9.3 Å from its images. The learned potential PET-MAD, which knows no charge, relaxed 15 starts, with the guest or its neighbours pushed off each site. r²SCAN relaxed every atom, from each ideal site, keeping each start's symmetry. The plane waves faded out smoothly about a cutoff of 480 eV, with Gaussian smearing of 0.2 eV, and energies are taken to zero width. It was relaxed on 4×4×1 k-points, and its energy is on 7×7×2. The DFT code's search for lower electronic states ran on each final structure, on the coarser mesh, and included magnetic ones. PBEsol and RPBE repeated the main sites as single points on r²SCAN's structures, at 360 and 360 eV. The structures were scaled by 0.995 for PBEsol and 1.014 for RPBE, which brings the pure host to that functional's own volume. There is no spin–orbit coupling, and no vibration or temperature. Neighbours are listed out to 3.28 Å, or to 1.22 times the nearest one's distance if that is more.", "known_errors": "No segregation energy has been checked directly. The changes that they imply in an intrinsic fault's energy missed their check against four measured alloys of Cu and Ag, with 5 to 10% of solute: all fell, as measured, but the median error was 75% (8 mJ/m²), and the three of Cu fell too far. Wider or longer cells, or denser k-meshes, moved the energies of ten substitutional solutes in nonmagnetic elemental metals by 0.005 eV (5%) on average, and at most by 0.02. Larger cells weren't tried in compounds. A search with three times the starts and no symmetry changed one of 13 cases drawn at random, none of them an interstitial, by over 0.01 eV. That was Ni in TiN, by 0.06, which can leave its site in several directions. A metal's expansion is an estimate, corrected by the finer mesh's stress and a guessed stiffness, and can differ by 0.05 Å from its relaxed structure's.", "doubts": ["Some of these results are doubtful; see the notes after them."], "segregation_energy_on_the_site_nearest_the_fault's_middle_eV": {"r2SCAN": -0.129, "PBEsol": -0.089, "RPBE": -0.091}, "agreement": "The methods agree on the sign. They span 0.04, or 39% of their mean size.", "sites": [{"height_ang": -1.11, "segregation_energy_eV": {"r2SCAN": -0.129, "PBEsol": -0.089, "RPBE": -0.091}, "r2SCAN": {"without_the_guest": {"stacking": "hexagonal", "neighbours_ang": "9 Rh at 2.687, 3 Rh at 2.702", "bader_charge_e": -0.01}, "neighbours_ang": "9 Rh at 2.683, 3 Rh at 2.691", "move_off_the_site_ang": 0.02, "bader_charge_e": 0.9, "moment_muB": 3.67, "segregation_on_the_coarser_mesh_eV": -0.186}}, {"height_ang": -3.3, "segregation_energy_eV": {"r2SCAN": -0.074, "PBEsol": -0.062, "RPBE": -0.058}, "r2SCAN": {"without_the_guest": {"stacking": "cubic", "neighbours_ang": "6 Rh at 2.684, 6 Rh at 2.688", "bader_charge_e": 0.01}, "neighbours_ang": "9 Rh at 2.677, 3 Rh at 2.690", "move_off_the_site_ang": 0.01, "bader_charge_e": 0.9, "moment_muB": 3.62, "segregation_on_the_coarser_mesh_eV": -0.105}}, {"height_ang": -5.49, "segregation_energy_eV": {"r2SCAN": 0.011}, "r2SCAN": {"without_the_guest": {"stacking": "cubic", "neighbours_ang": "3 Rh at 2.683, 9 Rh at 2.688", "bader_charge_e": 0.0}, "neighbours_ang": "9 Rh at 2.681, 3 Rh at 2.687", "move_off_the_site_ang": 0.0, "bader_charge_e": 0.9, "moment_muB": 3.62, "segregation_on_the_coarser_mesh_eV": 0.0}}, {"height_ang": -9.88, "segregation_energy_eV": {"r2SCAN": -0.003}, "r2SCAN": {"without_the_guest": {"stacking": "cubic", "neighbours_ang": "12 Rh at 2.688", "bader_charge_e": 0.0}, "neighbours_ang": "6 Rh at 2.680, 6 Rh at 2.685", "move_off_the_site_ang": 0.0, "bader_charge_e": 0.9, "moment_muB": 3.62, "segregation_on_the_coarser_mesh_eV": -0.009}}, {"height_ang": 12.07, "role": "the reference", "stands_at_eV": 0.0, "r2SCAN": {"without_the_guest": {"stacking": "cubic", "neighbours_ang": "12 Rh at 2.688", "bader_charge_e": 0.0}, "neighbours_ang": "6 Rh at 2.680, 6 Rh at 2.685", "move_off_the_site_ang": 0.0, "bader_charge_e": 0.9, "moment_muB": 3.62}}], "change_in_the_fault's_energy_for_each_percent_of_those_sites_mJ_per_m2": {"about": "It's an estimate for dilute guests spread at random, with no segregation. One part sums the energies on the 6 atomic planes of Rh nearest the fault, and is uncertain by about 0.8, from the reference alone. The other is from the fault's own stress, as each per cent changes the lattice by +0%, taken as alike along all axes.", "r2SCAN": -9.9, "its_parts": {"from_the_sites": -9.9, "from_the_lattice": 0.0}}, "relaxation_volume_at_the_reference_from_the_cell's_pressure_r2SCAN_ang3": 0.0, "clean_fault_r2SCAN": {"energy_mJ_per_m2": 248, "expansion_along_the_normal_ang": 0.0, "volume_for_each_site_ang3": 13.73}, "perfect_crystal_r2SCAN": {"space_group": "Fm-3m (225)", "unstrained_cell_to_which_the_indices_refer": {"a_ang": 3.801, "b_ang": 3.801, "c_ang": 3.801, "alpha": 90.0, "beta": 90.0, "gamma": 90.0}, "bulk_modulus_at_fixed_shape_and_sites_GPa": 281}, "structures_r2SCAN": {"about": "The atoms are those nearest the guest, in Å from it, with z along the fault's normal.", "cell_ang": [[8.063, -4.655, 0.0], [0.0, 9.311, 0.0], [0.0, 0.0, 24.144]], "at_a_height_of_-1.11_ang": ["Mn 0.000 0.000 0.000", "Rh 1.338 2.326 -0.015", "Rh 2.683 -0.004 -0.015", "Rh -1.345 -2.322 -0.015", "Rh 1.345 -2.322 -0.015", "Rh -2.683 -0.004 -0.015", "Rh -1.338 2.326 -0.015", "Rh 1.347 0.778 2.187", "Rh 0.000 -1.556 2.187", "Rh -1.347 0.778 2.187", "Rh 1.341 0.774 -2.201", "Rh 0.000 -1.548 -2.201", "Rh -1.341 0.774 -2.201", "Rh -2.682 -1.548 -2.201", "Rh -2.687 -1.551 2.193", "Rh 2.682 -1.548 -2.201", "Rh 2.687 -1.551 2.193", "Rh 0.000 3.097 -2.201", "Rh 0.000 3.102 2.193", "Rh 0.000 0.000 4.370", "Rh 2.687 3.102 2.194", "Rh 4.030 0.776 2.194", "Rh -1.343 -3.878 2.194", "Rh 1.343 -3.878 2.194", "Rh -4.030 0.776 2.194", "Rh -2.687 3.102 2.194", "Rh 4.032 2.328 -0.013", "Rh 0.000 -4.655 -0.013", "Rh -4.032 2.328 -0.013", "Rh 2.688 3.101 -2.202"], "at_the_reference": ["Mn 0.000 0.000 0.000", "Rh 1.340 2.321 0.000", "Rh 2.680 0.000 0.000", "Rh -1.340 -2.321 0.000", "Rh 1.340 -2.321 0.000", "Rh -2.680 0.000 0.000", "Rh -1.340 2.321 0.000", "Rh 1.341 0.774 -2.194", "Rh -1.341 -0.774 2.194", "Rh 1.341 -0.774 2.194", "Rh 0.000 -1.549 -2.194", "Rh 0.000 1.549 2.194", "Rh -1.341 0.774 -2.194", "Rh 2.683 1.549 2.189", "Rh -2.683 -1.549 -2.189", "Rh 0.000 -3.098 2.189", "Rh 2.683 -1.549 -2.189", "Rh -2.683 1.549 2.189", "Rh 0.000 3.098 -2.189", "Rh 1.343 0.775 4.388", "Rh -1.343 -0.775 -4.388", "Rh 0.000 -1.551 4.388", "Rh 1.343 -0.775 -4.388", "Rh -1.343 0.775 4.388", "Rh 0.000 1.551 -4.388", "Rh -4.031 -0.779 2.193", "Rh 2.690 3.102 -2.193", "Rh -2.690 -3.102 2.193", "Rh 4.031 0.779 -2.193", "Rh 4.032 2.328 0.000"]}, "notes_on_the_results": {"doubts": ["In PBEsol the largest moments at the main sites are 2.8, 2.88 and 2.79 μB, unlike r²SCAN's, so its energies are of another magnetic state."]}, "run_times": ["r²SCAN relaxation of the perfect crystal, in the DFT code (1 atoms): 13 s on 8 vCPUs (AMD EPYC).", "r²SCAN relaxation of a fault, with single points of it and of the perfect crystal, in the DFT code (11 atoms): 267 s on 16 vCPUs (AMD EPYC).", "a search of a guest's sites and forms on the learned potential PET-MAD (132 atoms): 75 s on 16 vCPUs (AMD EPYC).", "r²SCAN runs of the wide cell without a guest, in the DFT code, 2 runs (132 atoms): 107 to 260 s each on 16 vCPUs (AMD EPYC).", "r²SCAN relaxation and single point of a guest at one site, in the DFT code, 5 runs (132 atoms): 994 to 1,950 s each on 16 vCPUs (AMD EPYC, Intel Xeon).", "PBEsol search for the perfect crystal's volume, in the DFT code (1 atoms): 7 s on 8 vCPUs (AMD EPYC).", "PBEsol single points on r²SCAN's structures, in the DFT code, 3 runs (132 atoms): 419 to 948 s each on 16 vCPUs (AMD EPYC, Intel Xeon).", "RPBE search for the perfect crystal's volume, in the DFT code (1 atoms): 8 s on 8 vCPUs (AMD EPYC).", "RPBE single points on r²SCAN's structures, in the DFT code, 3 runs (132 atoms): 402 to 884 s each on 16 vCPUs (AMD EPYC, Intel Xeon)."]}